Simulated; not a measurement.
{"formula": "MnFeRh14", "space_group": "P4/mmm", "property": "electric field gradients and quadrupole couplings", "method": {"name": "r²SCAN", "program": "dft", "known_error": "In our tests on 74 crystals, none a known magnet or with a U, 83 quadrupole couplings lay typically 10% from the measured ones, but small ones can be far off, and in four salts with nearly degenerate d orbitals Fe's Mössbauer splittings were mostly 1.6 to 3 times too large."}, "notes": ["The gradients are for atoms at rest. Vzz is the tensor's principal value of largest size. A coupling is the size of eQVzz/h, for the isotope's tabulated quadrupole moment Q (Stone, IAEA, INDC(NDS)-0833, 2021). A site's number counts its element's sites in the structure's order.", "The remaining notes are on the crystal's structure and ground state.", "r²SCAN puts the magnetic metals Cr, Fe and Co too low in energy beside many of their compounds, so one that has been made can seem unstable, most of all where that element is among its competing phases.", "r²SCAN can give a metal moments that are too large, or that the real one lacks, and can choose the wrong order."], "caution": "Some of these results are doubtful; see the notes after them.", "structure": {"cell": {"a": 5.364, "c": 7.599}, "sites": [["Mn", "1a", 0, 0, 0], ["Fe", "1c", 0.5, 0.5, 0], ["Rh", "1b", 0, 0, 0.5], ["Rh", "1d", 0.5, 0.5, 0.5], ["Rh", "2e", 0, 0.5, 0.5], ["Rh", "2f", 0, 0.5, 0], ["Rh", "8r", 0.2509, 0.2509, 0.2502]], "relaxed_in": "r²SCAN", "starting_structure": "a calculated one from the Alexandria database"}, "values": {"sites": {"Mn": {"Vzz_1e21_V_per_m2": 0.86, "asymmetry": 0.15, "Vzz_axis": "along c", "isotope": "55Mn", "quadrupole_coupling_size_MHz": 6.89, "highest_NQR_line_MHz": 2.06}, "Fe": {"Vzz_1e21_V_per_m2": -0.73, "asymmetry": 0.17}, "Rh1": {"Vzz_1e21_V_per_m2": 1.03, "asymmetry": 0.64}, "Rh2": {"Vzz_1e21_V_per_m2": null}, "Rh3": {"Vzz_1e21_V_per_m2": -0.74, "asymmetry": 0.38}, "Rh4": {"Vzz_1e21_V_per_m2": 1.11, "asymmetry": 0.87}, "Rh5": {"Vzz_1e21_V_per_m2": -0.7, "asymmetry": 0.67}}}, "ground_state": {"method": "r²SCAN", "program": "dft", "energy_above_hull_meV_per_atom": 23, "magnetic_order": "antiferromagnetic"}, "notes_on_the_results": {"notes": ["In 10²¹ V/m², Vzz comes out as +0.28 (asymmetry 0.59) at Rh2. That isn't given as a value, since it changes much with the k-points.", "At Mn, a coarser mesh of k-points changes the gradient by 5%.", "By Löwdin's projections, Mn's d orbitals hold 5.51 electrons, and dxy + dx²−y² − (dxz + dyz)/2 − dz² is +0.03, with z along the axis of Vzz. These counts move charge from anions to cations, so they compare only between sites with like neighbours, and to about 0.03 electron. A positive imbalance makes Vzz more positive, but uneven p orbitals, which aren't counted, often outweigh it.", "At Fe, Rh1, Rh3, Rh4 and Rh5, a coarser mesh of k-points may change the gradient by up to a quarter, or by 0.04 × 10²¹ V/m² where it is small.", "The gradients are those of the magnetic state, whose order, uneven filling of the orbitals or slight distortion can give a site a gradient or an asymmetry that the structure's symmetry forbids. Where it makes a site's atoms differ, the largest is given. Vzz runs from −0.70 to −0.55 at Rh5. An NQR line leaves out the hyperfine field of that order, which would split it.", "Where the asymmetry is near 1, Vzz's sign and axis say little."]}, "run_times": {"this_property": ["r²SCAN single point with electric field gradients, 2 runs (32 atoms, spin-polarised): 64 s (245 k-points) and 1.7 min (128 k-points) on 16 vCPUs.", "r²SCAN single point (32 atoms, 600 k-points, spin-polarised): 11 min on 16 vCPUs (Intel Xeon).", "Together these used 3.6 vCPU-hours."]}}